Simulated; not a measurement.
{"material": "amorphous Zr₆₁Ti₂₁Y₁₈ oxide", "family": "amorphous high-κ oxides", "design": {"base": "Zr", "second": "Ti", "second_percent": 21, "third": "Y", "third_percent": 18, "fourth": null, "fourth_percent": 0, "nitrogen": 0}, "nominal_atomic_percent": {"O": 65.64, "Ti": 7.22, "Y": 6.19, "Zr": 20.96}, "method": "The learned potential PET-MAD-S 1.6 cooled 6 melts of about 99 atoms (starting temperature 3000 to 3800 K) at 79 to 230 K/ps, with its pressure corrected to DFT's, to 45% of their starting temperature, and then to 300 K in a few ps. r²SCAN+rVV10 then relaxed each glass's atoms and volume at 0 K. Springs kept the hot anions from pairing. So fast a quench leaves more disorder than a real glass has, and the composition may really crystallise or unmix. VASP then calculated the cells in r²SCAN+rVV10 at one k-point, without spin. A cell counts as relaxed if no force is over 0.15 eV/Å. A learned potential proposes how the ions follow a strain or a field, and directions in which it slides are pinned. That can leave one cell's modulus a fifth too high. The moduli are Voigt's averages, an upper bound. Neighbours are counted within 1.32 times the cation's usual distance to its three nearest anions, and their means are over the cations. The mean bond length averages each kind of bond's median. The formation energy is from the elements' crystals and molecules, whose runs had their own cutoff and k-meshes, with no correction. The electrons' responses are plain r²SCAN's. The spectrum is of independent electrons on a finer mesh, with the empty bands raised by HSE06's shift. Tauc's line is fitted where α is 30,000 to 200,000 per cm, and no gap is given where it ends well below the cells' lowest transitions. The index is at 633 nm, from ε∞ in a finite field, with that spectrum's dispersion.", "check_against_measurements": {"summary": "Against measurements on dense films and bulk glasses of oxides and oxynitrides, this method's mean error, and its root-mean-square error in a change, were: density 1% low and 5% (45 cases); Young's modulus 18% low and 21% (29 cases); index 1% high and 3% (34 cases); dielectric constant κ 3% low and 37% (76 cases); Tauc gap 13% low and 23% (31 cases, and 1 with no value). Over amorphous materials of all sorts, they were 1% high and 2% for 50 bond lengths, and 1% high and 13% for 53 coordination numbers. No formation energy or thermal conductivity was compared.", "properties": {"density": {"bar": "met", "least_change_taken_as_resolved": "12%"}, "Young's modulus": {"bar": "missed, with an error in a change of 21% (23% among films), against a bar of 11% and 64% for predicting no change", "least_change_taken_as_resolved": "26%"}, "refractive index": {"bar": "missed, with an error in a change of 4.1% among films, against a bar of 3.5% and 19% for predicting no change", "least_change_taken_as_resolved": "7%"}, "dielectric constant κ": {"bar": "missed, with an error in a change of 37% (45% among films), against a bar of 15% and 90% for predicting no change", "least_change_taken_as_resolved": "57%"}, "Tauc gap": {"bar": "missed, with an error in a change of 23%, against a bar of 9% and 39% for predicting no change", "least_change_taken_as_resolved": "26%"}, "mean bond length": {"bar": "missed, with an error in a change of 2.7% among films, against a bar of 2% and 22% for predicting no change", "least_change_taken_as_resolved": "4%"}, "mean coordination number": {"bar": "missed, with an error in a change of 13% (15% among films), against a bar of 10% and 69% for predicting no change", "least_change_taken_as_resolved": "17%"}}}, "known_limit": "In the comparison with measurements, five of nine films with much La or Zr had a calculated κ of 1.6 to 1.8 times the measured one, though two of LaLuO₃ had a third too little. So a rise in κ that comes from adding either may not be real.", "density_g_per_cm3": {"mean": 5.131, "standard_error": 0.036, "cells": 6}, "youngs_modulus_gpa": {"mean": 129.06, "standard_error": 3.196, "cells": 6}, "refractive_index": {"mean": 2.189, "standard_error": 0.014, "cells": 4}, "static_dielectric_constant": {"mean": 23.117, "standard_error": 1.007, "cells": 4}, "tauc_gap_ev": {"mean": 4.49, "standard_error": 0.064, "cells": 4}, "mean_coordination": {"mean": 6.338, "standard_error": 0.057, "cells": 6}, "mean_bond_length_angstrom": {"mean": 2.131, "standard_error": 0.003, "cells": 6}, "formation_energy_ev_per_atom": {"mean": -3.631, "standard_error": 0.004, "cells": 6}, "reuss_lower_bound_on_youngs_modulus_gpa": 115.458, "neighbours": {"O": {"Ti": {"number": 0.59, "median_distance_angstrom": 1.926}, "Y": {"number": 0.649, "median_distance_angstrom": 2.319}, "Zr": {"number": 2.077, "median_distance_angstrom": 2.13}}, "Ti": {"O": {"number": 5.349, "median_distance_angstrom": 1.926}}, "Y": {"O": {"number": 7.028, "median_distance_angstrom": 2.319}}, "Zr": {"O": {"number": 6.48, "median_distance_angstrom": 2.13}}}, "spectrum": {"note": "Near and below the gap it includes the defect states that so fast a quench leaves.", "photon_energy_ev": [3.5, 4.0, 4.5, 5.0, 5.5, 6.0, 6.5, 7.0, 7.5], "epsilon_2": [0.0, 0.0, 0.036, 0.44, 1.5, 2.589, 3.688, 4.792, 5.588]}, "notes_on_the_results": {"remarks": ["3 of the 6 melts showed Bragg peaks at first, and ended amorphous only when cooled again, faster.", "HSE06's highest filled and lowest empty levels at Γ, which may be a defect's, lie 4.40, 4.36, 3.97, 4.46 eV apart in the cells. It puts the six levels on each side of the gap 1.21 eV further apart, on average, than r²SCAN does.", "Tauc's line is fitted to the cells' mean r²SCAN spectrum of independent electrons, raised by that much, where α is 30,000 to 200,000 cm⁻¹. α first reaches 10,000 cm⁻¹ at 4.70 eV and 100,000 cm⁻¹ at 5.30 eV.", "The cells' own indices are 2.174, 2.186, 2.227, 2.167, and those cells' mean density is 5.137 g/cm³."]}, "run_times": ["melt and quench on the learned potential PET-MAD-S 1.6 (with VASP's single points, to correct its pressure), 6 runs (96 to 102 atoms): 7,544 to 10,258 s each on 4 vCPUs (AMD EPYC, Intel Xeon).", "r²SCAN+rVV10 relaxation in VASP, 6 runs (96 to 102 atoms): 639 to 1,005 s each on 16 vCPUs (AMD EPYC, Intel Xeon).", "r²SCAN response to a field in VASP, 4 runs (99 to 102 atoms): 1,280 to 2,288 s each on 16 vCPUs (AMD EPYC, Intel Xeon).", "r²SCAN+rVV10 force constants in VASP, 4 runs (99 to 102 atoms): 581 to 834 s each on 16 vCPUs (AMD EPYC, Intel Xeon).", "r²SCAN+rVV10 elastic constants in VASP, 6 runs (96 to 102 atoms): 996 to 1,522 s each on 16 vCPUs (AMD EPYC, Intel Xeon).", "HSE06 levels in VASP, 4 runs (99 to 102 atoms): 275 to 363 s each on 16 vCPUs (AMD EPYC, Intel Xeon).", "r²SCAN optical spectrum in VASP, 4 runs (99 to 102 atoms): 817 to 1,065 s each on 16 vCPUs (AMD EPYC)."]}